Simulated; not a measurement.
{"formula": "TaNi4P2", "space_group": "P4_2/mnm", "property": "orbital make-up of the electronic states", "method": {"name": "r²SCAN, with Löwdin's projections of the states", "program": "our DFT code", "known_error": "In our tests on 61 crystals, our DFT code and VASP agreed within 0.05 eV on a centre and 1 point on a share nine times in ten, but another choice of orbitals often changes a share by 10 to 60% of itself, and typically moves a centre by 0.1 eV, or by 0.3 for an early metal's d and 0.7 for a metal's p."}, "notes": ["Our DFT code projects the states on free atoms' orbitals, made orthogonal by Löwdin's method, and our own script averages over energy, so counts and shares are approximate.", "A shell's centre is the mean energy of the middle 80% of its filled states, over all its element's atoms, and its marks are the means around their 10% and 90% points. Its count includes its share of the bonds, so a formally empty shell has one too.", "Energies are from the Fermi level, and states are counted down to −12 eV, or −17 for Ta 5d and P 3p. A shell may have gaps between its marks, so its centre is a mean and needn't be a level. Weight in a distant band can pull a mark far out, and the centre too.", "Densities of states are of both spins, and are converged to about 5%, except beside narrow peaks and in dips. Those at the Fermi level are averaged over about 0.1 eV, so beside a steep edge they take in its tail.", "The rest of the states lies in shells that aren't named, such as most elements' outer s, or in no orbital, as between the atoms. Most metals' empty p shells aren't projected on, so their neighbours' counts and shares take in part of that weight.", "These states are calculated without spin–orbit coupling, which would split Ta 5d."], "structure": {"cell": {"a": 6.782, "c": 3.502}, "sites": [["Ta", "2a", 0, 0, 0], ["Ni", "8i", 0.1705, 0.5809, 0], ["P", "4f", 0.2783, 0.2783, 0]], "relaxed_in": "r²SCAN", "starting_structure": "a calculated one, made by putting other elements into a structure from the Materials Project or the Crystallography Open Database and relaxing it with the learned potential PET-OMat"}, "values": {"filled_shells": {"Ta 5d": {"electrons_per_atom": 4.3, "centre_eV": -3.13, "lower_mark_eV": -8.1, "upper_mark_eV": -0.3}, "Ni 3d": {"electrons_per_atom": 8.8, "centre_eV": -2.43, "lower_mark_eV": -4.7, "upper_mark_eV": -0.8}, "P 3p": {"electrons_per_atom": 3.8, "centre_eV": -5.97, "lower_mark_eV": -7.9, "upper_mark_eV": -2.4}}, "states_at_the_fermi_level_per_eV_per_atom": 0.62, "mean_states_per_eV_per_atom_in_ranges_from_the_fermi_level": {"−1.5 to 0 eV": 1.16, "−0.3 to 0 eV": 0.89, "0 to 0.3 eV": 0.37, "0 to 1.5 eV": 0.33}, "shares_at_the_fermi_level_percent": {"Ni 3d": 62, "Ta 5d": 24, "P 3p": 8, "the rest": 6}, "states_at_the_fermi_level_per_eV_per_atom_of_its_element": {"Ta 5d": 1.02, "Ni 3d": 0.67, "P 3p": 0.17}}, "ground_state": {"method": "r²SCAN", "program": "our DFT code", "energy_above_hull_meV_per_atom": 2, "magnetic_order": "none"}, "notes_on_the_results": {"notes": ["Within 1.5 eV of the Fermi level the density of states, per eV and atom and averaged over about 0.1 eV, is highest (1.72) at −1.25 eV. Within 1.5 eV of the Fermi level it is lowest (0.18) at +1.30 eV."]}, "run_times": {"this_property": ["Our DFT code, r²SCAN single point with density of states (14 atoms, 360 k-points, 1,900-point k-mesh for the density of states): 30 s on 16 vCPUs (AMD EPYC)."]}}